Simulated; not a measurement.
{"formula": "BaLaRh2N2", "space_group": "P-4m2", "property": "relaxed structure and formation energy", "method": {"name": "r²SCAN", "program": "dft", "known_error": "On compounds other than oxides and halides in our tests, it missed measured formation enthalpies by 0.06 eV per atom and volumes by 1.6% on average. Its competing phases and elements may have used any of our builds. Put on one zero, their energies agreed within 0.13 meV per atom in nine of ten, but about one magnetic run in fifty ended in another state."}, "notes": ["A learned potential took the relaxation's first steps, and DFT finished it. No distortion of lower symmetry was looked for, except any that an order of spins or orbitals brings, so the crystal may be unstable against one.", "The hull is built from a list of measured and predicted phases of these elements, in the same method. Most of those were relaxed by a learned potential and then loosely by DFT, which in a few left the potential's cell as it was.", "In our tests the cohesive energies of 22 transition metals missed by 0.4 eV per atom on average, and a compound carries its elements' errors in proportion.", "The states at the Fermi level are averaged over about 0.1 eV.", "The formation energy is relative to bcc Ba, double hcp La, fcc Rh and N₂ molecules.", "Our list of phases has no other structure of this formula, so none was compared."], "structure": {"cell": {"a": 3.822, "c": 7.938}, "sites": [["Ba", "1a", 0, 0, 0], ["La", "1d", 0, 0, 0.5], ["Rh", "2f", 0.5, 0.5, 0.277], ["N", "2g", 0, 0.5, 0.2744]], "relaxed_in": "r²SCAN", "before_relaxation": {"source": "a calculated one from the Open Quantum Materials Database", "space_group": "P-4m2", "cell": {"a": 3.848, "c": 7.906}, "sites": [["Ba", "1a", 0, 0, 0], ["La", "1d", 0, 0, 0.5], ["Rh", "2f", 0.5, 0.5, 0.278], ["N", "2g", 0, 0.5, 0.2753]]}}, "values": {"formation_energy_eV_per_atom": -0.838, "energy_above_hull_meV_per_atom": 0, "cohesive_energy_eV_per_atom": 5.24, "band_gap_eV": 0.0, "states_at_fermi_level_per_eV_per_atom": 0.33, "unenhanced_sommerfeld_coefficient_mJ_per_K2_per_mol_of_atoms": 0.78, "density_g_per_cm3": 7.3, "volume_Å3_per_atom": 19.33, "magnetic_order": "none", "dimensions_of_bonding": 3, "is_polar": false, "nearest_neighbours_Å": {"Rh–N": 1.91, "La–N": 2.62, "Ba–N": 2.9}, "neighbours": {"Ba": "4 N at 2.90 Å, 8 Rh at 3.48 Å, 4 Ba at 3.82 Å and 2 La at 3.97 Å", "La": "4 N at 2.62 Å, 8 Rh at 3.23 Å, 4 La at 3.82 Å and 2 Ba at 3.97 Å [LaN₄ tetrahedron, angles 94 to 118°]", "Rh": "2 N at 1.91 Å (179° apart), 4 La at 3.23 Å and 4 Ba at 3.48 Å", "N": "2 Rh at 1.91 Å (179° apart), 2 La at 2.62 Å and 2 Ba at 2.90 Å [NRh₂La₂Ba₂ octahedron, angles 83 to 94°]"}, "shortest_distances_of_other_pairs_Å": {"Rh–Rh": 3.54}, "lowest_mixture_of_other_formulas": [{"formula": "BaRhN", "space_group": "P4/mmm", "share_of_atoms": 0.5, "formation_energy_eV_per_atom": -0.614, "structure_is_from": "our own calculations"}, {"formula": "LaN", "space_group": "I4mm", "share_of_atoms": 0.333, "formation_energy_eV_per_atom": -1.531, "structure_is_from": "our own calculations"}, {"formula": "Rh", "share_of_atoms": 0.167}], "energy_above_that_mixture_meV_per_atom": -20}, "notes_on_the_results": {"notes": ["Through its 4 N, Ba shares edges with 2 La, and corners with 4 Ba (Ba–N–Ba 83°) and 4 La. Through its 4 N, La shares edges with 2 Ba, and corners with 4 Ba and 4 La (La–N–La 94°). That count leaves out Rh.", "The LaN in the mixture lies 12 meV per atom below a measured form, which is in space group Fm-3m (COD 1537959).", "No lower state came from starting with parallel spins. The first, coarse run had moments, which died in the relaxation."]}, "run_times": {"relaxation_and_ground_state": ["The learned potential PET-MAD, first guess at the structure, which DFT may not use (6 atoms): 13 s on 4 vCPUs (AMD EPYC).", "r²SCAN single point, 5 runs (6 atoms): from 8 s (294 k-points, light settings) to 17 s (810 k-points) on 4 vCPUs (AMD EPYC), summing to 61 s.", "r²SCAN relaxation, 3 runs (6 atoms): from 10 s (810 k-points, 4 steps) to 16 s (294 k-points, spin-polarised, 5 steps) on 16 vCPUs (AMD EPYC), summing to 41 s.", "r²SCAN single point with band energies (6 atoms, 384 k-points, bands at 175 k-points): 21 s on 4 vCPUs (AMD EPYC).", "Together these used 17 vCPU-minutes."]}}